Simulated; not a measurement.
{"formula": "Ge2As2O7", "space_group": "P-1", "property": "Bader charges", "method": {"name": "r²SCAN, with Bader's analysis of the density", "program": "our DFT code", "known_error": "In our tests on over 100 crystals, our DFT code's and VASP's mean charges of an element differed by 0.01 e in the median, and by about 0.3 e at most, in perchlorates, where our DFT code's match a calculation with all the electrons."}, "notes": ["Sites are numbered by element in the order of the structure's list, and are given only where an element's atoms differ by 0.05 e or more.", "A Bader charge is not an oxidation state: in a salt it's usually smaller, and in an alloy it also counts how the atoms share the space.", "Our own script averages the atoms' charges, and gives any maximum of the density on a bond between two like atoms of a non-metal or metalloid to those atoms.", "The remaining notes are on the crystal's structure and ground state.", "The gap in r²SCAN is typically 20 to 30% too narrow, by our tests."], "structure": {"cell": {"a": 7.208, "b": 7.576, "c": 13.385, "alpha": 85.92, "beta": 80.72, "gamma": 80.21}, "sites": [["Ge", "2i", 0.0601, 0.4609, 0.1354], ["Ge", "2i", 0.2482, 0.8084, 0.6025], ["Ge", "2i", 0.2961, 0.9676, 0.7953], ["Ge", "2i", 0.332, 0.6142, 0.3979], ["As", "2i", 0.0765, 0.2085, 0.6442], ["As", "2i", 0.0848, 0.7982, 0.9955], ["As", "2i", 0.19, 0.2698, 0.334], ["As", "2i", 0.4097, 0.3606, 0.8186], ["O", "2i", 0.051, 0.2468, 0.0975], ["O", "2i", 0.0753, 0.0673, 0.7602], ["O", "2i", 0.0651, 0.6845, 0.647], ["O", "2i", 0.1553, 0.3991, 0.8257], ["O", "2i", 0.1683, 0.0289, 0.5594], ["O", "2i", 0.1701, 0.7944, 0.3555], ["O", "2i", 0.2088, 0.4334, 0.2283], ["O", "2i", 0.1786, 0.5726, 0.0299], ["O", "2i", 0.2227, 0.422, 0.4232], ["O", "2i", 0.2889, 0.8368, 0.909], ["O", "2i", 0.3973, 0.686, 0.507], ["O", "2i", 0.3911, 0.8193, 0.6971], ["O", "2i", 0.4435, 0.1228, 0.8075], ["O", "2i", 0.4539, 0.417, 0.6862]], "relaxed_in": "r²SCAN", "starting_structure": "a calculated one from the Alexandria database"}, "values": {"mean_charges_e": {"Ge": 2.51, "As": 1.87, "O": -1.25}, "charges_of_unlike_sites_e": {"As1": 1.85, "As2": 1.84, "As3": 1.89, "As4": 1.9}, "mean_basin_volumes_Å3": {"Ge": 7.8, "As": 17.9, "O": 16.5}}, "ground_state": {"method": "r²SCAN", "program": "our DFT code", "energy_above_hull_meV_per_atom": 76, "magnetic_order": "none"}, "notes_on_the_results": {"notes": ["The basins leave out 6% of the cell, where the density is under 0.001 electrons per bohr³."]}, "run_times": {"this_property": ["Our DFT code, r²SCAN single point with Bader charges (44 atoms, 60 k-points): 80 s on 16 vCPUs (Intel Xeon)."]}}